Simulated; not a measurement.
{"formula": "ErAl3", "space_group": "R-3m", "property": "optical response and colour of a metal", "method": {"name": "r²SCAN", "program": "our DFT code", "known_error": "In our tests on 21 metals, its reflectance near 633 nm missed the measured one by 4 percentage points in the median, but by 19 to 28 in copper, TiN and AuAl₂, and in an earlier test by 38 in VN."}, "notes": ["The spectrum is that of independent particles, without local fields or spin–orbit coupling. The free electrons' damping isn't calculated, but taken as 0.1 eV. The transitions between bands are smeared by 0.1 eV, and their lifetimes, which would smooth peaks and dips, are left out.", "A reflectance is a flat surface's at normal incidence, and the colour is that of its mirror reflection in daylight. They and ε are means over polarisations. The film is free-standing and has that mean ε, and the sunlight is AM1.5G. The sphere is far smaller than the wavelength, and a value for a range is a mean over photon energy.", "The 4f electrons of Er are held in the core, so every transition from or to them is missing.", "The lowest plasmon is taken as the first energy at which ε₁ rises through zero with an ε₂ under 2, or under 5 if that zero is sharp. The strongest peak of energy loss can lie far higher. Over 8 eV ε₁ often grazes zero, so the plasmon can be many eV wide, and another zero could have counted. Its energy hasn't been tested against measurement.", "The remaining notes are on the crystal's structure and ground state.", "Er is calculated as trivalent, with its 4f electrons held in the core, so their moment and levels are left out. Its PAW file is pslibrary's, regenerated with an added f projector that was set by agreement with VASP."], "values": {"unscreened_plasma_energy_of_free_electrons_eV": 4.05, "least_unscreened_plasma_energy_over_polarisations_eV": 3.96, "polarisation_of_plasmon_and_onset": "none, as they are those of the mean ε", "lowest_plasmon_eV": 15.28, "interband_onset_eV": null, "reflectance_percent": {"450 nm": 61, "550 nm": 61, "633 nm": 62, "650 nm": 62}, "permittivity_at_633_nm": {"ε1": -1.1, "ε2": 33}, "interband_ε2": {"0.5 eV": 70, "0.75 eV": 48, "1 eV": 39, "1.25 eV": 33, "1.5 eV": 33, "2 eV": 32, "3 eV": 22, "5 eV": 7.5}, "plasmonic_quality_−ε1/ε2_at_633_nm": 0.03, "colour_CIELAB": {"L*": 83, "a*": 1, "b*": 0, "C*": 1}, "sunlight_absorbed_by_an_opaque_piece_percent": 37, "daylight_through_a_10_nm_film_percent": 14, "width_of_hyperbolic_range_eV": 0.0, "absorption_of_a_small_sphere_in_water_um2_per_um3": {"400 to 700 nm": 10, "700 to 1350 nm": 4.0}, "mean_interband_ε2_from_800_to_2500_nm": 42}, "structure": {"cell": {"a": 6.031, "c": 35.619}, "sites": [["Er", "3a", 0, 0, 0], ["Er", "6c", 0, 0, 0.1312], ["Er", "6c", 0, 0, 0.4], ["Al", "9e", 0.5, 0, 0], ["Al", "18h", 0.1501, 0.8499, 0.7329], ["Al", "18h", 0.1641, 0.8359, 0.1998]], "relaxed_in": "r²SCAN", "starting_structure": "a calculated one from the Materials Project"}, "ground_state": {"method": "r²SCAN", "program": "our DFT code", "energy_above_hull_meV_per_atom": 0, "magnetic_order_without_4f_moments": "none"}, "notes_on_the_results": {"notes": ["The free electrons' plasma energy is 4.05 eV (4.0 across c and 4.2 along c). The mean ε₁ first rises through zero at 1.20 eV, but with an ε₂ of 35 that is too damped to count as a plasmon. The lowest zero that is sharp, or has little loss, is the plasmon at 15.28 eV.", "The mean ε₂ of the transitions between bands is already over 1 at 0.3 eV, the lowest energy that is looked at, so no onset is given. A clear window, in which it stays under 1 just above the plasmon, is looked for only where the plasmon lies under 5 eV.", "The absorption of a small sphere of it in water has no strong, clear peak between 0.5 and 5 eV, but rises to 62 μm² per μm³ by 5 eV. The sphere's plasmon needs ε₁ near −3.5 and a small ε₂.", "From 1.05 eV to 1.28 eV, ε₁ is negative for one polarisation and positive for another, and that is the widest of several such stretches. But to count as hyperbolic it has to be larger in size than ε₂ in both, and no such range is 0.05 eV wide. Within that stretch it comes nearest at 1.24 eV, where ε is 2.3 + 35i across c and −2.1 + 30i along c."]}, "run_times": {"this_property": ["Our DFT code, r²SCAN single point with independent-particle optics (20 atoms, 196 k-points, 134 empty bands, k·p interpolation between the k-points): 13 min on 16 vCPUs (AMD EPYC)."]}}